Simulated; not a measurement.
{"formula": "Na3BiO4", "space_group": "P2/c", "property": "dielectric response", "method": {"name": "r²SCAN perturbation theory, at 0 K", "program": "dft", "known_error": "In our tests of r²SCAN on salts of Pb or Bi, without spin–orbit coupling, the static permittivity was typically 17% from the measured one and up to 68% (12 crystals), and no electronic permittivity under 10 was compared with a measurement."}, "notes": ["The indices and the reflectance, at normal incidence, hold well below the gap and above the vibrations, and the polarisability is by Clausius and Mossotti's relation. A single permittivity is a mean over directions, and the single index and the reflectance follow from the mean electronic permittivity. The principal indices are listed lowest first, and the birefringence is their spread.", "Tensors have x along a and y in the plane of a and b, and a Born tensor is that of the atom at its site's listed position, with a row for each direction of the field. An element's sites are numbered in the structure's order.", "The listed frequencies are harmonic, at Γ and transverse, with each degenerate set given once. Stability away from Γ wasn't calculated.", "The remaining notes are on the crystal's structure and ground state.", "The gap in r²SCAN is typically 20 to 30% too narrow, by our tests."], "caution": "The crystal's structure or ground state is in some doubt; see the notes after the results.", "values": {"static_permittivity": 10.8, "electronic_permittivity": 3.64, "ionic_permittivity": 7.13, "refractive_index": 1.91, "principal_refractive_indices": [1.798, 1.904, 2.013], "birefringence": 0.215, "reflectance_below_the_gap": 0.097, "electronic_polarisability_Å3_per_formula_unit": 11.6, "static_permittivity_tensor": [[8.94, 0, -1.1], [0, 9.98, 0], [-1.1, 0, 13.4]], "electronic_permittivity_tensor": [[3.26, 0, -0.16], [0, 3.63, 0], [-0.16, 0, 4.02]], "born_charges_e": [{"site": "Na1", "mean": 1.23, "tensor": [[1.28, 0, 0.16], [0, 1.36, 0], [0.28, 0, 1.04]]}, {"site": "Na2", "mean": 1.05, "tensor": [[1.38, 0, 0.1], [0, 0.69, 0], [0.07, 0, 1.07]]}, {"site": "Na3", "mean": 0.98, "tensor": [[0.69, 0, -0.15], [0, 1.28, 0], [-0.22, 0, 0.96]]}, {"site": "Bi", "mean": 3.95, "tensor": [[3.06, 0, -0.65], [0, 3.76, 0], [-0.79, 0, 5.04]]}, {"site": "O1", "mean": -1.73, "tensor": [[-1.55, -0.35, -0.23], [-0.28, -1.96, -0.36], [-0.09, -0.21, -1.7]]}, {"site": "O2", "mean": -1.87, "tensor": [[-1.66, 0.09, 0.49], [0.07, -1.59, -0.5], [0.42, -0.64, -2.36]]}], "infrared_active_frequencies_cm-1": [100, 124, 126, 170, 204, 209, 213, 257, 259, 276, 280, 306, 332, 344, 384, 391, 413, 427, 467, 524, 561], "permittivity_that_each_adds": [0.61, 0.89, 0.69, 0.22, 0.02, 0.15, 0.85, 0.14, 0.17, 0.12, 0.0, 1.39, 0.41, 0.62, 0.04, 0.02, 0.3, 0.02, 0.22, 0.2, 0.04], "other_optical_frequencies_cm-1": [89, 134, 135, 138, 153, 169, 186, 209, 225, 245, 259, 263, 273, 278, 327, 333, 349, 359, 401, 422, 481, 482, 526, 583], "highest_polar_longitudinal_frequency_cm-1": 592}, "structure": {"cell": {"a": 5.839, "b": 6.676, "c": 5.652, "beta": 109.81}, "sites": [["Na", "2e", 0, 0.1023, 0.25], ["Na", "2e", 0, 0.6292, 0.25], ["Na", "2f", 0.5, 0.8816, 0.25], ["Bi", "2f", 0.5, 0.363, 0.25], ["O", "4g", 0.2646, 0.1538, 0.0315], ["O", "4g", 0.2913, 0.3989, 0.5012]], "relaxed_in": "r²SCAN", "starting_structure": "a measured one from the Crystallography Open Database"}, "ground_state": {"method": "r²SCAN", "program": "dft", "energy_above_hull_meV_per_atom": 0, "magnetic_order": "none"}, "notes_on_the_results": {"notes": ["Of the 7.13 that the ions add to the mean permittivity, 1.39 comes from the vibration at 306 cm⁻¹ (kinetic energy 56% O and 42% Na), 0.89 from that at 124 cm⁻¹ (87% Na) and 0.85 from that at 213 cm⁻¹ (70% Na and 24% O). The lowest vibration that adds 0.1 or more is at 100 cm⁻¹ (87% Na and 12% Bi), and adds 0.61. The polar vibrations' mean frequency, weighted by what each adds and taken over inverse squares, is 177 cm⁻¹.", "The lowest optical vibration's kinetic energy is 77% Bi and 17% Na, and the highest one's 95% O.", "The structure's symmetry forbids piezoelectricity.", "The remaining notes are on the crystal's structure and ground state.", "Learned potentials relaxed some other structures of this formula and put them higher, and DFT didn't calculate them, so one may still be lower."]}, "run_times": {"this_property": ["r²SCAN DFPT Γ-point phonons, permittivity and Born charges with their ground state (16 atoms, 72 k-points, further k-points of its own for the field's response): 52 s on 16 vCPUs (AMD EPYC)."]}}